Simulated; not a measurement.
{"formula": "Sn2(PO4)Cl", "space_group": "Ama2", "property": "Raman spectrum", "method": {"name": "harmonic modes at Γ, from force constants, Born charges and Raman tensors by perturbation theory in r²SCAN, with Placzek's formula for a powder's areas at 532 nm and 300 K, off resonance", "program": "The DFT code, with our own scripts for the modes, their symmetries and their areas", "known_error": "In our tests on 40 insulators, half of 110 measured Raman lines were met within 1.4%, and nine in ten within 7%; the line of largest area was the one that is measured strongest in 8 of 10 crystals (whose spectra we took from memory), and no efficiency was set against a measured one."}, "notes": ["Strongest means of largest area. Widths aren't calculated, and a narrow line may stand taller.", "Only a few kinds of bond are examined in naming a mode's motion, so it may also stretch others.", "Polar modes are given at their transverse frequencies, with only the Raman area that is scattered within about 15 cm⁻¹ of those. Their longitudinal and oblique waves scatter at other frequencies, and are left out of the lines, the total and the shares.", "Wavevectors q are in the reciprocal axes of the conventional cell. After ≡ comes the shortest equivalent one.", "The values leave out spin–orbit coupling.", "The remaining notes are on the crystal's structure and ground state.", "The gap in r²SCAN is typically 20 to 30% too narrow, by our tests."], "caution": "Some of these results are doubtful; see the notes after them.", "values": {"lines_allowed_by_symmetry": 45, "strongest_line_cm-1": 60, "strongest_line_percent_of_area": 44, "strongest_line_efficiency_1e-9_per_cm_per_sr": 650, "total_efficiency_1e-9_per_cm_per_sr": 1500, "lines": [{"frequency_cm-1": 34, "symmetry": "A1", "area_percent_of_strongest": null, "kinetic_energy_and_motion": "Sn 78%"}, {"frequency_cm-1": 42, "symmetry": "B2", "area_percent_of_strongest": null, "kinetic_energy_and_motion": "Sn 72%, O 18%"}, {"frequency_cm-1": 50, "symmetry": "B1", "area_percent_of_strongest": null, "kinetic_energy_and_motion": "Sn 84%"}, {"frequency_cm-1": 52, "symmetry": "A2", "area_percent_of_strongest": 10, "kinetic_energy_and_motion": "Sn 74%, O 17%"}, {"frequency_cm-1": 60, "symmetry": "A2", "area_percent_of_strongest": 100, "kinetic_energy_and_motion": "Sn 96%"}, {"frequency_cm-1": 63, "symmetry": "B1", "area_percent_of_strongest": 9, "kinetic_energy_and_motion": "Cl 54%, Sn 42%"}, {"frequency_cm-1": 83, "symmetry": "A2", "area_percent_of_strongest": 5, "kinetic_energy_and_motion": "Sn 78%, Cl 17%"}, {"frequency_cm-1": 85, "symmetry": "B2", "area_percent_of_strongest": 3, "kinetic_energy_and_motion": "O 65%, Cl 20%; turns PO₄ groups"}, {"frequency_cm-1": 91, "symmetry": "B1", "area_percent_of_strongest": 14, "kinetic_energy_and_motion": "Cl 71%, Sn 24%"}, {"frequency_cm-1": 93, "symmetry": "A1", "area_percent_of_strongest": 6, "kinetic_energy_and_motion": "O 92%; turns PO₄ groups"}, {"frequency_cm-1": 95, "symmetry": "B1", "area_percent_of_strongest": 5, "kinetic_energy_and_motion": "Sn 60%, Cl 33%"}, {"frequency_cm-1": 108, "symmetry": "B2", "area_percent_of_strongest": 2, "kinetic_energy_and_motion": "Cl 81%"}, {"frequency_cm-1": 116, "symmetry": "B2", "area_percent_of_strongest": 2, "kinetic_energy_and_motion": "Cl 71%, O 24%"}, {"frequency_cm-1": 121, "symmetry": "A2", "area_percent_of_strongest": 5, "kinetic_energy_and_motion": "Cl 81%, Sn 16%"}, {"frequency_cm-1": 125, "symmetry": "A1", "area_percent_of_strongest": 10, "kinetic_energy_and_motion": "Cl 87%"}, {"frequency_cm-1": 157, "symmetry": "B1", "area_percent_of_strongest": 4, "kinetic_energy_and_motion": "O 66%, P 15%"}, {"frequency_cm-1": 161, "symmetry": "A1", "area_percent_of_strongest": 13, "kinetic_energy_and_motion": "Sn 84%"}, {"frequency_cm-1": 164, "symmetry": "A2", "area_percent_of_strongest": "<1", "kinetic_energy_and_motion": "O 83%; turns PO₄ groups"}, {"frequency_cm-1": 168, "symmetry": "B2", "area_percent_of_strongest": 4, "kinetic_energy_and_motion": "Sn 70%"}, {"frequency_cm-1": 184, "symmetry": "A1", "area_percent_of_strongest": 2, "kinetic_energy_and_motion": "O 65%, Sn 21%; shifts PO₄ groups"}, {"frequency_cm-1": 186, "symmetry": "B2", "area_percent_of_strongest": 2, "kinetic_energy_and_motion": "O 61%, Sn 23%; shifts PO₄ groups"}, {"frequency_cm-1": 189, "symmetry": "B1", "area_percent_of_strongest": "<1", "kinetic_energy_and_motion": "O 85%; turns PO₄ groups"}, {"frequency_cm-1": 201, "symmetry": "A2", "area_percent_of_strongest": "<1", "kinetic_energy_and_motion": "O 83%; turns PO₄ groups"}, {"frequency_cm-1": 235, "symmetry": "A1", "area_percent_of_strongest": 11, "kinetic_energy_and_motion": "O 45%, Sn 39%, P 16%; shifts PO₄ groups"}, {"frequency_cm-1": 239, "symmetry": "B2", "area_percent_of_strongest": 4, "kinetic_energy_and_motion": "O 44%, Sn 40%, P 15%; shifts PO₄ groups"}, {"frequency_cm-1": 302, "symmetry": "B1", "area_percent_of_strongest": "<1", "kinetic_energy_and_motion": "O 81%; turns PO₄ groups"}, {"frequency_cm-1": 353, "symmetry": "A2", "area_percent_of_strongest": "<1", "kinetic_energy_and_motion": "O 64%, P 19%, Sn 17%; stretches Sn–O"}, {"frequency_cm-1": 407, "symmetry": "A2", "area_percent_of_strongest": "<1", "kinetic_energy_and_motion": "O 100%; bends PO₄ groups"}, {"frequency_cm-1": 408, "symmetry": "B1", "area_percent_of_strongest": "<1", "kinetic_energy_and_motion": "O 99%; bends PO₄ groups"}, {"frequency_cm-1": 420, "symmetry": "A1", "area_percent_of_strongest": 2, "kinetic_energy_and_motion": "O 99%; bends PO₄ groups"}, {"frequency_cm-1": 421, "symmetry": "B2", "area_percent_of_strongest": "<1", "kinetic_energy_and_motion": "O 99%; bends PO₄ groups"}, {"frequency_cm-1": 517, "symmetry": "A1", "area_percent_of_strongest": "<1", "kinetic_energy_and_motion": "O 67%, P 32%; bends PO₄ groups"}, {"frequency_cm-1": 517, "symmetry": "B2", "area_percent_of_strongest": "<1", "kinetic_energy_and_motion": "O 67%, P 32%; bends PO₄ groups"}, {"frequency_cm-1": 542, "symmetry": "B2", "area_percent_of_strongest": "<1", "kinetic_energy_and_motion": "O 68%, P 32%; bends PO₄ groups"}, {"frequency_cm-1": 542, "symmetry": "A1", "area_percent_of_strongest": 1, "kinetic_energy_and_motion": "O 68%, P 31%; bends PO₄ groups"}, {"frequency_cm-1": 604, "symmetry": "B1", "area_percent_of_strongest": "<1", "kinetic_energy_and_motion": "O 77%, P 22%; bends PO₄ groups"}, {"frequency_cm-1": 627, "symmetry": "A2", "area_percent_of_strongest": "<1", "kinetic_energy_and_motion": "O 86%; bends PO₄ groups"}, {"frequency_cm-1": 921, "symmetry": "B2", "area_percent_of_strongest": "<1", "kinetic_energy_and_motion": "O 57%, P 43%; stretches P–O antisymmetrically"}, {"frequency_cm-1": 921, "symmetry": "A1", "area_percent_of_strongest": "<1", "kinetic_energy_and_motion": "O 57%, P 43%; stretches P–O antisymmetrically"}, {"frequency_cm-1": 951, "symmetry": "A1", "area_percent_of_strongest": 4, "kinetic_energy_and_motion": "O 89%; stretches P–O"}, {"frequency_cm-1": 953, "symmetry": "B2", "area_percent_of_strongest": 1, "kinetic_energy_and_motion": "O 90%; stretches P–O"}, {"frequency_cm-1": 1009, "symmetry": "A1", "area_percent_of_strongest": 1, "kinetic_energy_and_motion": "O 70%, P 30%; stretches P–O antisymmetrically"}, {"frequency_cm-1": 1011, "symmetry": "B2", "area_percent_of_strongest": "<1", "kinetic_energy_and_motion": "O 69%, P 31%; stretches P–O antisymmetrically"}, {"frequency_cm-1": 1063, "symmetry": "B1", "area_percent_of_strongest": "<1", "kinetic_energy_and_motion": "O 57%, P 43%; stretches P–O antisymmetrically"}, {"frequency_cm-1": 1115, "symmetry": "A2", "area_percent_of_strongest": 2, "kinetic_energy_and_motion": "O 58%, P 42%; stretches P–O antisymmetrically"}], "optical_modes_by_where_symmetry_allows_them": {"Raman": "10A2", "Raman and infrared": "12A1 + 10B1 + 13B2"}, "mean_electronic_permittivity": 4.1}, "structure": {"cell": {"a": 13.34, "b": 8.904, "c": 4.81}, "sites": [["Sn", "8c", 0.111, 0.1964, 0], ["P", "4b", 0.25, 0.3658, 0.4838], ["O", "4b", 0.25, 0.0404, 0.977], ["O", "4b", 0.25, 0.3133, 0.1748], ["O", "8c", 0.1546, 0.3076, 0.6228], ["Cl", "4a", 0, 0, 0.5882]], "relaxed_in": "r²SCAN", "starting_structure": "a calculated one from the Materials Project"}, "ground_state": {"method": "r²SCAN", "program": "dft", "energy_above_hull_meV_per_atom": 0, "magnetic_order": "none"}, "notes_on_the_results": {"notes": ["Its lines under 50 cm⁻¹ aren't counted among the strongest, in the shares or in the efficiencies. They lie close to the laser's own line, and their areas go nearly as the inverse square of an unsure frequency. As calculated, and in percent of the strongest line above 50 cm⁻¹, those areas are 54 at 34, 22 at 42 and 28 at 50 cm⁻¹.", "In the vibration at 60 cm⁻¹, with the largest move of an atom taken as 0.1 Å, the first-order changes of length include −0.07 to +0.07 Å for Sn–O (2.15 to 2.32 Å long, and changing most at 2.32).", "With a least direct gap of only 3.01 eV in r²SCAN, the Raman strengths are rough, and in our test a gap of 1.2 eV gave ZnO the wrong strongest line. They grow fast as a gap narrows, so any error in the gap shows in them, and a laser of 2.33 eV that is near the real gap, or above it, gives other strengths, by resonance.", "Its harmonic spectrum, by frozen waves, has a mode of 62i cm⁻¹ at the zone-boundary point q = (0, 0, 1) ≡ (0, 1, 0), so the crystal may distort at 0 K, and all of this is for the undistorted structure."]}, "run_times": {"this_property": ["r²SCAN DFPT Γ-point phonons, permittivity and Born charges with their ground state (16 atoms, 30 k-points, further k-points of its own for the field's response): 40 s on 16 vCPUs (AMD EPYC).", "r²SCAN DFPT Γ-point phonons with their ground state (16 atoms, 120 k-points): 64 s on 16 vCPUs (AMD EPYC).", "r²SCAN DFPT Raman tensors and χ⁽²⁾ with their ground state (16 atoms, 12 k-points, 72-point k-mesh for the density and further k-points of its own for the field's response): 79 s on 16 vCPUs (AMD EPYC).", "Together these used 49 vCPU-minutes."]}}